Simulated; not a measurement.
{"formula": "Ba2IrPtGe", "space_group": "P4/nmm", "property": "plasma frequency and Fermi velocity", "method": {"name": "r²SCAN", "program": "The DFT code and BoltzTraP2 26.3.1", "known_error": "In our tests on 28 metals, its plasma frequencies missed the measured ones by 13% in the median and were mostly too high, most of all in the magnets Fe and FeSn, at 1.7 and 2.6 times the measured."}, "notes": ["BoltzTraP2 interpolated the bands from 198 irreducible k-points. The sums over the Fermi surface are at 300 K, without spin–orbit coupling. The plasma frequency is Drude's, unscreened. All electrons are taken to have one mean free path λ, which isn't calculated. Correlations that make electrons heavier are left out."], "structure": {"origin_choice": 2, "cell": {"a": 4.336, "c": 15.285}, "sites": [["Ba", "2c", 0.25, 0.25, 0.1786], ["Ba", "2c", 0.25, 0.25, 0.5957], ["Ir", "2a", 0.75, 0.25, 0], ["Pt", "2c", 0.25, 0.25, 0.3823], ["Ge", "2c", 0.25, 0.25, 0.9181]], "relaxed_in": "r²SCAN", "starting_structure": "a calculated one from the Alexandria database"}, "values": {"plasma_frequency_eV": 2.25, "rms_fermi_velocity_1e5_m_per_s": 4.44, "resistivity_times_mean_free_path_1e-16_ohm_m2": 44.2, "lowest_plasma_frequency_eV": 1.19, "highest_plasma_frequency_eV": 2.62, "resistivity_times_mean_free_path_along_best_axis_1e-16_ohm_m2": 32.6, "resistivity_times_mean_free_path_along_worst_axis_1e-16_ohm_m2": 155}, "ground_state": {"method": "r²SCAN", "program": "dft", "energy_above_hull_meV_per_atom": 28, "magnetic_order": "none"}, "notes_on_the_results": {"notes": ["The plasma frequency is 2.62 eV in the ab plane and 1.19 along c, with a root mean square of 2.25. On their own k-mesh, these sums have 0.28 states per eV and atom at the Fermi level.", "The resistivity times λ is 32.6 × 10⁻¹⁶ Ω m² in the ab plane and 155 along c, with a harmonic mean of 44.2."]}, "run_times": {"this_property": ["r²SCAN single point with band energies (10 atoms, 243 k-points, bands at 40 k-points): 21 s on 4 vCPUs (AMD EPYC).", "r²SCAN single point with band energies, 4 runs (10 atoms, 243 k-points): from 11 s (bands at 84 k-points) to 22 s (bands at 198 k-points) on 16 vCPUs, summing to 74 s.", "BoltzTraP2, band interpolation and Boltzmann transport, 3 runs (10 atoms, 4 bands): from 3 s (40 irreducible k-points) to 3 s (198 irreducible k-points) on 4 vCPUs (AMD EPYC), summing to 9 s.", "Together these used 22 vCPU-minutes."]}}